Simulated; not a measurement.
{"title": "On fluorinated wurtzite ZnO(10-10), with 11.9 F per nm², CH₃COOH hands one CH₃COO to one Zn atom, and leaves with one of the surface's halogen atoms", "sort": "barrier of a ligand exchange", "process": "A model of a step in thermal atomic layer etching. Materials and reagents are varied systematically, so this pair needn't be a known or workable etch.", "equation": "F* + CH₃COOH → CH₃COO* + HF", "notation": "A star marks what is bound to the surface. Each gas is the one written molecule, though some would condense or form dimers, as those of Al and Ga do strongly.", "surface": "fluorinated wurtzite ZnO(10-10), with 11.9 F per nm². The reacting atom is one of the top Zn atoms, chosen for its bonds to F. It starts with 4 F and 1 O as neighbours, of which no F is terminal. Only paths that hand the ligand to that atom were searched.", "series": [{"series": "On fluorides and fluorinated surfaces, CH₃COOH hands one CH₃COO to a metal atom, and leaves with one of the surface's halogen atoms", "what_changes": "the surface", "here": "fluorinated wurtzite ZnO(10-10), with 11.9 F per nm²"}, {"series": "On fluorinated wurtzite ZnO(10-10), with 11.9 F per nm², HL hands one L to one Zn atom, and leaves with one of the surface's halogen atoms", "what_changes": "the ligand L", "here": "CH₃COO"}], "method": {"slab": "The slab was cut from the bulk crystal, with 4 bilayers, of which the lowest 2 are held. Some of the top layer's O were each exchanged for two F, at places that were sought with the learned potential PET-MAD and ranked in r²SCAN+rVV10. That layer is an oxyfluoride, with about a quarter of the F below the surface. Its back has the same ending, which is held too. For this record DFT relaxed all but the 72 held atoms of the slab's 144 (Zn₆₄O₄₈F₃₂), in a periodic cell of 12.23 by 12.23 Å at 116° (1.34 nm²) that is 30 Å high.", "dft": "Plane-wave PAW DFT, with a cutoff of 570 eV (around which the plane waves fade out), the Γ point alone, Gaussian smearing of 0.02 eV and a dipole correction. Each gas is one molecule in a box, at the same cutoff. Structures were converged on r²SCAN+rVV10's own forces, to 0.03 eV/Å unless a doubt says otherwise, by our optimiser, in which a learned potential only chooses the next point. Each energy is then a single point with a search for lower electronic states, magnetic ones included. The values in HSE06-D3(BJ), rev-vdW-DF2, RPBE and ωB97M-V are such single points on r²SCAN+rVV10's structures, and not those methods' own minima or saddles. RPBE has no dispersion term, so can put a state that dispersion binds, as it does a large adsorbed molecule, far too high.", "search": "Paths were searched with the potential PET-MAD (PET-MAD-S 1.6, learned from r²SCAN without spin), with D3(BJ) added. From 32 choices of reacting atoms it relaxed 272 poses with the bonds half made, tried to climb from 54 of them to saddles, and drove the bonds from 20 other starts, and found 15 paths, repeats included. The choices were of these sorts: H goes to a bridging F of the same Zn atom; H goes to a bridging F that isn't bonded to that Zn atom. 5 of the lowest paths were then tried in DFT. The record gives one that runs downhill from the gas if there is one, and otherwise the lowest, preferring those without side reactions. Each saddle has a negative curvature in DFT, and was followed down on both sides. A lower path, or another reaction altogether, may exist. Any barrier between the gas and the path's start wasn't searched for in DFT. Where a path's products lie above its saddle, it was ranked mostly by their energy in the potential. The potential also searched for deeper bound states, from about 30 starts in which the ligand had already passed. In r²SCAN+rVV10, none had a rise to the products over 0.1 eV above the path's largest.", "zero_point_terms": "They are harmonic, from the vibrations of 15 atoms at and around the reacting bonds, with all the others held.", "warnings": "The optimiser's points go through the program's interface for dynamics, which can warn of a trajectory's energy whenever the search jumps to an unrelated structure. A real change of electronic state at a given structure shows against its single point, and is then listed as a doubt."}, "known_errors": ["This sort missed our check against the temperatures at which chlorosilanes begin to exchange Cl for F on fluoride powders, which tests only an order. Over 14 cases, the path's highest point over the free reagent in r²SCAN+rVV10 put 16 of 22 like pairs (73%) in the measured order, where the mark was 75% and chance gives 50%. No other reagent or sort of surface was tested. Si(CH₃)₄, which doesn't react, lay above SiCl₄ on 5 of the 5 fluorides that have both values, where the mark was 5 of 6. No single step's measured barrier was found.", "A search with twice the effort and another seed led DFT to a highest saddle or a product over 0.1 eV lower in 8 of 28 repeated cases (by up to 1.19 eV), and to another sort of outcome in 3. On bare oxides alone, it found a lower one in 4 of 7. A finer k-mesh changed 14 cases' energies by 0.003 eV on average (0.4% of their mean size), and by at most 0.01.", "Molecules and crystals passed our check of the changes between like cases, against measured or tabulated enthalpies, which include the vibrations that these energies lack. r²SCAN+rVV10's mean errors, with their shares of the enthalpies' mean size, were 0.17 eV (5%) for 19 sublimations of halides, 0.10 eV (9%) for 13 gaseous dimers and adducts, 0.31 eV (33%) for 9 gas reactions that each exchange two to four F for Cl (half of it from InF₃ alone) and 0.33 eV (35%) for 4 reactions that form gaseous acetylacetonates. In the first two groups its values mostly lie above the enthalpies. On r²SCAN+rVV10's structures the four shares were 4, 8, 50 and 52% in HSE06-D3(BJ); 11, 10, 39 and 46% in rev-vdW-DF2; 43, 42, 41 and 53% in RPBE; 4, 5, 35 and 24% in ωB97M-V.", "Energies are electronic ones, extrapolated to no smearing, with no zero-point, thermal or entropy terms and no spin–orbit coupling. They hold for this slab and coverage, and the slab's size wasn't varied for this case."], "doubts": ["Some of these results are doubtful; see the notes after them."], "reacting_bonds": {"site_and_mechanism": "H goes to a bridging F of the same Zn atom", "bonds_to_form": ["O149–Zn131", "H145–F144"], "bonds_to_break": ["H145–O146"], "bonds_free_to_break_or_stay": ["F144–Zn131"]}, "outcome": "One saddle was found on the path. The step's largest rise is from the adsorbed complex to the products apart.", "values": [{"quantity": "barrier", "definition": "The energy of the saddle less that of the adsorbed complex. The path itself starts 0.07 eV above the latter, and no barrier between those two was calculated.", "eV": {"r²SCAN+rVV10": 0.58, "HSE06-D3(BJ)": 0.55, "rev-vdW-DF2": 0.53, "RPBE": 0.46, "ωB97M-V": 0.6}, "agreement": "The slab's 4 methods with dispersion span 0.07 eV, or 12% of r²SCAN+rVV10's value.", "zero_point_term_to_add_eV": {"r²SCAN+rVV10": -0.03}}, {"quantity": "saddle's energy from the gas", "definition": "The energy of the saddle less that of the reactants apart. It's negative where the saddle lies below the gas's level.", "eV": {"r²SCAN+rVV10": -0.78, "HSE06-D3(BJ)": -0.55, "rev-vdW-DF2": -0.49, "RPBE": 0.5, "ωB97M-V": -0.65}, "agreement": "The slab's 4 methods with dispersion agree on the sign, and span 0.29 eV, or 37% of r²SCAN+rVV10's value. RPBE, without dispersion, has the opposite sign to r²SCAN+rVV10.", "zero_point_term_to_add_eV": {"r²SCAN+rVV10": 0.0}}, {"quantity": "reverse barrier", "definition": "The energy of the saddle less that of the path's end.", "eV": {"r²SCAN+rVV10": 0.12, "HSE06-D3(BJ)": 0.14, "rev-vdW-DF2": 0.12, "RPBE": 0.1, "ωB97M-V": 0.12}, "agreement": "The slab's 4 methods with dispersion span 0.02 eV, or 17% of r²SCAN+rVV10's value.", "zero_point_term_to_add_eV": {"r²SCAN+rVV10": 0.0}}, {"quantity": "largest rise", "definition": "Each method's own largest rise from one state to a later one, between the reactants and the products, among the states that it calculated. In r²SCAN+rVV10 it's from the adsorbed complex to the products apart.", "eV": {"r²SCAN+rVV10": 1.04, "HSE06-D3(BJ)": 0.84, "rev-vdW-DF2": 0.84, "RPBE": 0.5, "ωB97M-V": 0.92}, "agreement": "The slab's 4 methods with dispersion span 0.20 eV, or 19% of r²SCAN+rVV10's value.", "zero_point_term_to_add_eV": {"r²SCAN+rVV10": -0.11}}, {"quantity": "adsorption energy", "definition": "The energy of the adsorbed complex less that of the reactants apart. It's negative where the gas binds, before it reacts. Only places near the reacting sites were searched.", "eV": {"r²SCAN+rVV10": -1.36, "HSE06-D3(BJ)": -1.1, "rev-vdW-DF2": -1.02, "RPBE": 0.04, "ωB97M-V": -1.25}, "agreement": "The slab's 4 methods with dispersion agree on the sign, and span 0.34 eV, or 25% of r²SCAN+rVV10's value. RPBE, without dispersion, has the opposite sign to r²SCAN+rVV10.", "zero_point_term_to_add_eV": {"r²SCAN+rVV10": 0.03}}, {"quantity": "reaction energy", "definition": "The energy of the products apart less that of the reactants apart. It's negative where the step releases energy. The surface after was relaxed from this path's end, and may not be in its lowest form.", "eV": {"r²SCAN+rVV10": -0.32, "HSE06-D3(BJ)": -0.26, "rev-vdW-DF2": -0.18, "RPBE": 0.43, "ωB97M-V": -0.32}, "agreement": "The slab's 4 methods with dispersion agree on the sign, and span 0.14 eV, or 44% of r²SCAN+rVV10's value. RPBE, without dispersion, has the opposite sign to r²SCAN+rVV10.", "zero_point_term_to_add_eV": {"r²SCAN+rVV10": -0.08}}, {"quantity": "reaction energy before anything leaves", "definition": "The energy of the path's end less that of the reactants apart.", "eV": {"r²SCAN+rVV10": -0.91, "HSE06-D3(BJ)": -0.69, "rev-vdW-DF2": -0.61, "RPBE": 0.4, "ωB97M-V": -0.77}, "agreement": "The slab's 4 methods with dispersion agree on the sign, and span 0.30 eV, or 33% of r²SCAN+rVV10's value. RPBE, without dispersion, has the opposite sign to r²SCAN+rVV10.", "zero_point_term_to_add_eV": {"r²SCAN+rVV10": 0.0}}, {"quantity": "desorption energy of what leaves", "definition": "The energy of the products apart less that of the path's end. It includes the surface's relaxation afterwards, and no barrier to it was searched for.", "eV": {"r²SCAN+rVV10": 0.58, "HSE06-D3(BJ)": 0.43, "rev-vdW-DF2": 0.43, "RPBE": 0.03, "ωB97M-V": 0.45}, "agreement": "The slab's 4 methods with dispersion agree on the sign, and span 0.15 eV, or 26% of r²SCAN+rVV10's value.", "zero_point_term_to_add_eV": {"r²SCAN+rVV10": -0.08}}, {"quantity": "reaction energy once the surface has settled", "definition": "The same equation's energy, with the surface after in the lowest form that a separate search found for the ligand on that atom. It was relaxed by DFT, at a cutoff of 570 eV throughout, and no path to it was calculated. This record's doubts don't cover that form. In that form the metal atom has moved by 4.7 Å, and the value includes that. In that form, 1 of the surface's own O has changed site. That state's energy includes this, on which the methods can differ much.", "eV": {"r²SCAN+rVV10": -0.81, "rev-vdW-DF2": -0.6, "RPBE": -0.03, "HSE06-D3(BJ)": -0.73, "ωB97M-V": -0.83}, "agreement": "The slab's 4 methods with dispersion agree on the sign, and span 0.23 eV, or 28% of r²SCAN+rVV10's value."}], "rate_constants": {"about": "log₁₀ of rates in s⁻¹ over one saddle at one site, by harmonic transition-state theory. Each takes its method's energies, and r²SCAN+rVV10's quantum vibrations of the atoms that the zero-point terms cover, with those under 50 cm⁻¹ raised to that. The spread is that of the methods with dispersion. It isn't the whole error, since tunnelling, other paths, anharmonic motion and the other atoms' entropy are left out. None is given where a barrier is too low for the theory, or from a molecule that the method binds by under 3kT. They haven't been checked against measurements, and aren't rates of growth or etching.", "tables": [{"of": "From the gas over the saddle. It's for a free site and an ideal gas at 1 Torr, and holds while adsorbed molecules mostly desorb again. None is given where they would mostly fill the site. The products lie above this saddle, so the whole step can be far slower.", "rates": [{"celsius": 250, "log10_per_second": {"r²SCAN+rVV10": null, "HSE06-D3(BJ)": null, "rev-vdW-DF2": 4.3, "RPBE": -5.3, "ωB97M-V": null}}, {"celsius": 350, "log10_per_second": {"r²SCAN+rVV10": null, "HSE06-D3(BJ)": 4.0, "rev-vdW-DF2": 3.6, "RPBE": -4.5, "ωB97M-V": null}}]}, {"of": "From the adsorbed complex over the saddle. The molecule can desorb instead, so this doesn't rank gases by how readily they react. The products lie above this saddle, so the whole step can be far slower.", "rates": [{"celsius": 150, "log10_per_second": {"r²SCAN+rVV10": 6.1, "HSE06-D3(BJ)": 6.5, "rev-vdW-DF2": 6.8, "RPBE": null, "ωB97M-V": 5.9}, "spread_in_decades": 0.9}, {"celsius": 250, "log10_per_second": {"r²SCAN+rVV10": 7.4, "HSE06-D3(BJ)": 7.7, "rev-vdW-DF2": 7.9, "RPBE": null, "ωB97M-V": 7.3}, "spread_in_decades": 0.6}, {"celsius": 350, "log10_per_second": {"r²SCAN+rVV10": 8.3, "HSE06-D3(BJ)": 8.5, "rev-vdW-DF2": 8.7, "RPBE": null, "ωB97M-V": 8.1}, "spread_in_decades": 0.6}]}, {"of": "Backwards from the path's end over the saddle. The molecule can desorb instead, so this doesn't rank gases by how readily they react.", "rates": [{"celsius": 150, "log10_per_second": {"r²SCAN+rVV10": 11.0, "HSE06-D3(BJ)": 10.8, "rev-vdW-DF2": 11.1, "RPBE": null, "ωB97M-V": 11.1}, "spread_in_decades": 0.3}, {"celsius": 250, "log10_per_second": {"r²SCAN+rVV10": 11.3, "HSE06-D3(BJ)": 11.1, "rev-vdW-DF2": 11.4, "RPBE": null, "ωB97M-V": 11.3}, "spread_in_decades": 0.3}, {"celsius": 350, "log10_per_second": {"r²SCAN+rVV10": 11.5, "HSE06-D3(BJ)": 11.4, "rev-vdW-DF2": 11.5, "RPBE": null, "ωB97M-V": 11.5}, "spread_in_decades": 0.1}]}]}, "notes": ["The potential also found a route to the products apart with no saddle, whose top it puts at -0.3 eV, so the gas may be able to leave without crossing this one."], "states": {"about": "All of these are r²SCAN+rVV10's, unless a key names another method. An atom's number is its place in the cell, and a bonded neighbour is any atom within about 1.3 times the sum of the covalent radii, which at a saddle can be a mere contact. Energies count from the surface before the step, with any arriving gas far away. An imaginary wavenumber is from DFT's curvature along a direction that the optimiser's model gave, so its size is a lower limit. Stiff vibrations are the harmonic ones above 1300 cm⁻¹, of the atoms around the reacting bonds alone. A slab's gap and edges are those of the whole thin slab at its k-points, surface states and underside included, so they aren't the material's own. Where a molecule has no bound empty level, its LUMO is a state of its box. The dipole is the whole cell's, and is positive where its positive end is on top.", "in_order": [{"state": "the surface before the step", "is": "a minimum", "lengths_Å": {"F144–Zn131": 1.94}, "bonded_neighbours_Å": {"Zn131": "F139 1.92, F144 1.94, F122 2.08, F107 2.23, O117 2.01", "F144": "Zn131 1.94, Zn133 1.94"}, "bader_charges_e": {"Zn131": 1.46, "F144": -0.74}, "gap_eV": {"r²SCAN+rVV10": 1.79, "HSE06-D3(BJ)": 3.08}, "band_edges_from_the_vacuum_eV": {"r²SCAN+rVV10": {"highest_filled": -7.93, "lowest_empty": -6.14}, "HSE06-D3(BJ)": {"highest_filled": -8.88, "lowest_empty": -5.8}}, "dipole_e_Å": -0.04}, {"state": "the arriving gas", "is": "a molecule of C₂H₄O₂", "lengths_Å": {"H145–O146": 0.97}, "bonded_neighbours_Å": {"H145": "O146 0.97", "O146": "H145 0.97, C147 1.36", "O149": "C147 1.20"}, "bader_charges_e": {"H145": 0.59, "O146": -1.15, "O149": -1.23}, "homo_lumo_gap_eV": {"r²SCAN+rVV10": 6.05, "HSE06-D3(BJ)": 7.23}}, {"state": "the adsorbed complex", "is": "a minimum off the path, the lowest that was found with the gas whole, which may lie at another site", "energy_eV": -1.36, "lengths_Å": {"H145–O146": 1.04, "O149–Zn131": 2.17, "O149–Zn113": 2.24}, "bonded_neighbours_Å": {"Zn113": "O126 1.94, O117 1.96, O97 2.03, O149 2.24, F124 2.07", "Zn131": "F139 1.95, F144 1.97, F122 2.16, F107 2.27, O117 2.07, O149 2.17", "H145": "O146 1.04", "O146": "H145 1.04, C147 1.29", "O149": "C147 1.26, Zn131 2.17, Zn113 2.24"}, "bader_charges_e": {"Zn113": 1.34, "Zn131": 1.47, "H145": 0.65, "O146": -1.22, "O149": -1.28, "sum over the atoms from the gas": 0.03}, "gap_eV": {"r²SCAN+rVV10": 1.84, "HSE06-D3(BJ)": 3.13}, "dipole_e_Å": 0.4, "other_bonds_since_the_reactants": "Zn113–O149 formed"}, {"state": "the path's start", "is": "a minimum", "energy_eV": -1.29, "lengths_Å": {"O149–Zn131": 2.08, "H145–F144": 1.56, "H145–O146": 1.0, "F144–Zn131": 2.04}}, {"state": "the saddle", "is": "a saddle", "energy_eV": -0.78, "lengths_Å": {"O149–Zn131": 2.12, "H145–F144": 1.3, "H145–O146": 1.07, "F144–Zn131": 1.98}, "angles_deg": {"F144–Zn131–O149": 89, "O146–H145–F144": 164, "Zn131–F144–H145": 100}, "imaginary_wavenumber_per_cm": 99, "bonded_neighbours_Å": {"Zn131": "F139 1.94, F144 1.98, F122 2.18, F107 2.28, O117 2.08, O149 2.12", "F144": "Zn131 1.98", "H145": "O146 1.07", "O146": "H145 1.07, C147 1.32", "O149": "C147 1.24, Zn131 2.12"}, "bader_charges_e": {"Zn131": 1.47, "F144": -0.77, "H145": 0.67, "O146": -1.23, "O149": -1.25}, "gap_eV": {"r²SCAN+rVV10": 1.83, "HSE06-D3(BJ)": 3.12}, "dipole_e_Å": 0.36, "other_bonds_since_the_reactants": "Zn133–F144 parted"}, {"state": "the path's end", "is": "a minimum", "energy_eV": -0.91, "lengths_Å": {"O149–Zn131": 2.06, "H145–F144": 1.01, "H145–O146": 1.41, "F144–Zn131": 2.13}, "bonded_neighbours_Å": {"Zn131": "F139 1.94, F144 2.13, F122 2.14, F107 2.24, O117 2.05, O149 2.06", "F144": "H145 1.01, Zn131 2.13", "H145": "F144 1.01", "O146": "C147 1.30, Zn133 2.04", "O149": "C147 1.25, Zn131 2.06"}, "bader_charges_e": {"Zn131": 1.46, "F144": -0.76, "H145": 0.71, "O146": -1.26, "O149": -1.24}, "gap_eV": {"r²SCAN+rVV10": 1.82, "HSE06-D3(BJ)": 3.11}, "dipole_e_Å": 0.33, "other_bonds_since_the_reactants": "Zn133–O146 formed, and Zn133–F144 parted"}, {"state": "the surface after the step", "is": "a minimum", "lengths_Å": {"O149–Zn131": 2.08}, "stiff_vibrations_per_cm": [1362, 1419, 1445, 1474, 1573, 3043, 3109, 3163], "bonded_neighbours_Å": {"Zn131": "F139 1.95, F122 2.14, F107 2.19, O117 2.05, O149 2.08, O146 2.30", "O146": "C147 1.30, Zn133 1.99, Zn131 2.30", "O149": "C147 1.25, Zn131 2.08"}, "bader_charges_e": {"Zn131": 1.43, "O146": -1.26, "O149": -1.24}, "gap_eV": {"r²SCAN+rVV10": 1.81, "HSE06-D3(BJ)": 3.1}, "band_edges_from_the_vacuum_eV": {"r²SCAN+rVV10": {"highest_filled": -7.43, "lowest_empty": -5.61}, "HSE06-D3(BJ)": {"highest_filled": -8.38, "lowest_empty": -5.28}}, "dipole_e_Å": 0.34, "other_bonds_since_the_reactants": "Zn131–O146 and Zn133–O146 formed"}, {"state": "the leaving gas", "is": "a molecule of HF", "lengths_Å": {"H145–F144": 0.92}, "stiff_vibrations_per_cm": [4093], "bonded_neighbours_Å": {"F144": "H145 0.92", "H145": "F144 0.92"}, "bader_charges_e": {"F144": -0.72, "H145": 0.72}, "homo_lumo_gap_eV": {"r²SCAN+rVV10": 9.74, "HSE06-D3(BJ)": 10.74}}]}, "structures": {"about": "Positions in Å of the reacting groups and the atoms that hold them, with the vacuum along +z. The minima and saddles are r²SCAN+rVV10's. The slab is periodic in its plane, so two bonded atoms may be printed a cell apart.", "the path's start": "F107 -1.10 4.81 15.90; O117 0.63 7.16 16.32; F122 1.84 4.50 16.86; Zn131 0.14 5.61 17.57; Zn133 2.04 7.91 17.58; F139 -0.67 3.99 18.33; F144 1.39 6.57 18.87; H145 0.36 6.70 20.04; O146 -0.46 6.72 20.60; C147 -1.51 6.64 19.81; C148 -2.82 6.71 20.50; O149 -1.42 6.55 18.58; H150 -3.22 7.72 20.36; H151 -2.71 6.51 21.56; H152 -3.51 6.01 20.03", "the saddle": "F107 -1.07 4.89 15.84; O117 0.68 7.21 16.36; F122 1.76 4.48 16.61; Zn131 0.18 5.61 17.60; Zn133 2.05 8.06 17.51; F139 -0.92 4.15 18.26; F144 1.80 5.84 18.72; H145 1.45 6.88 19.41; O146 1.08 7.84 19.72; C147 -0.23 7.84 19.57; C148 -0.94 8.88 20.36; O149 -0.81 7.02 18.83; H150 -0.54 9.85 20.06; H151 -0.69 8.75 21.41; H152 -2.01 8.84 20.20", "the path's end": "F107 -1.09 4.87 15.83; O117 0.68 7.18 16.34; F122 1.76 4.51 16.67; Zn131 0.15 5.61 17.55; Zn133 2.01 8.15 17.54; F139 -0.94 4.16 18.26; F144 1.65 5.43 19.05; H145 1.57 6.40 19.33; O146 1.19 7.76 19.37; C147 -0.11 7.78 19.43; C148 -0.72 8.77 20.34; O149 -0.80 6.99 18.75; H150 -0.32 9.76 20.11; H151 -0.41 8.54 21.36; H152 -1.81 8.77 20.26"}, "notes_on_the_results": {"doubts": ["This path leaves the surface 0.49 eV above its lowest form, so its reaction energy, and any rise to its products, overstate what the exchange has to cost once the metal atom can move."]}, "run_times": ["search for a molecule's low forms with the learned potential OrbMol-v2, 2 runs (2 to 8 atoms): 14 to 16 s each on 8 vCPUs (AMD EPYC, Intel Xeon).", "search for the step's paths with the learned potential PET-MAD and D3(BJ) (152 atoms): 17,927 s on 16 vCPUs (AMD EPYC).", "r²SCAN+rVV10 relaxation, with the learned potential PET-MAD choosing the steps, 12 runs (144 to 152 atoms): 44 to 256 s each on 16 vCPUs (AMD EPYC, AMD EPYC 9755, Intel Xeon).", "r²SCAN+rVV10 single point, with a search for lower electronic states, 15 runs (144 to 152 atoms): 74 to 223 s each on 16 vCPUs (AMD EPYC, AMD EPYC 9755, Intel Xeon, Intel Xeon 6975P-C).", "r²SCAN+rVV10 relaxation of a molecule in the DFT code, with the learned potential PET-MAD choosing the steps, 3 runs (2 to 8 atoms): 15 to 82 s each on 8 vCPUs (AMD EPYC, Intel Xeon).", "r²SCAN+rVV10 single point of a molecule in the DFT code, with a search for lower electronic states, 5 runs (2 to 8 atoms): 14 to 43 s each on 8 vCPUs (AMD EPYC, AMD EPYC 9755).", "r²SCAN+rVV10 search for saddles and their ends in the DFT code, with the learned potential PET-MAD choosing the steps (152 atoms): 3,167 s on 16 vCPUs (AMD EPYC).", "rev-vdW-DF2 single point of a molecule in the DFT code, with a search for lower electronic states, 4 runs (2 to 8 atoms): 14 to 28 s each on 8 vCPUs (AMD EPYC, AMD EPYC 9755).", "RPBE single point of a molecule in the DFT code, with a search for lower electronic states, 4 runs (2 to 8 atoms): 8 to 12 s each on 8 vCPUs (AMD EPYC, AMD EPYC 9755).", "HSE06-D3(BJ) single point of a molecule in the DFT code, with a search for lower electronic states, 4 runs (2 to 8 atoms): 13 to 28 s each on 8 vCPUs (AMD EPYC, AMD EPYC 9755).", "ωB97M-V single point of a molecule in the DFT code, with a search for lower electronic states, 4 runs (2 to 8 atoms): 36 to 117 s each on 8 vCPUs (AMD EPYC, AMD EPYC 9755).", "rev-vdW-DF2 single point, with a search for lower electronic states, 3 runs (144 to 150 atoms): 48 to 166 s each on 16 vCPUs (AMD EPYC, AMD EPYC 9755).", "RPBE single point, with a search for lower electronic states, 3 runs (144 to 150 atoms): 33 to 104 s each on 16 vCPUs (AMD EPYC, AMD EPYC 9755).", "HSE06-D3(BJ) single point, with a search for lower electronic states, 2 runs (144 to 150 atoms): 15 to 20 s each on one H100.", "ωB97M-V single point, with a search for lower electronic states, 2 runs (144 to 150 atoms): 29 to 47 s each on one H100.", "rev-vdW-DF2 single points on 4 structures in the DFT code, with a search for lower electronic states (152 atoms): 443 s on 16 vCPUs (Intel Xeon).", "RPBE single points on 4 structures in the DFT code, with a search for lower electronic states (152 atoms): 337 s on 16 vCPUs (AMD EPYC 9755).", "HSE06-D3(BJ) single points on 4 structures in the DFT code, with a search for lower electronic states (152 atoms): 75 s on one H100.", "ωB97M-V single points on 4 structures in the DFT code, with a search for lower electronic states (152 atoms): 157 s on one H100.", "r²SCAN+rVV10 force constants by finite differences in the DFT code, 5 runs (144 to 152 atoms): 546 to 2,091 s each on 16 vCPUs (AMD EPYC, AMD EPYC 9755, Intel Xeon).", "r²SCAN+rVV10 force constants by finite differences in the DFT code, 2 runs (2 to 8 atoms): 41 to 201 s each on 8 vCPUs (AMD EPYC, AMD EPYC 9755).", "search for bound states with the learned potential PET-MAD and D3(BJ) (152 atoms): 506 s on 16 vCPUs (Intel Xeon).", "search for low forms with the learned potential PET-MAD and D3(BJ), 4 runs (141 to 150 atoms): 1,844 to 4,819 s each on 16 vCPUs (AMD EPYC).", "search for low forms with the learned potential PET-MAD and D3(BJ) (144 atoms): 1,918 s on 32 vCPUs (AMD EPYC).", "HSE06-D3(BJ) single point, with a search for lower electronic states (144 atoms): 15 s on one H200.", "ωB97M-V single point, with a search for lower electronic states (144 atoms): 29 s on one H200.", "r²SCAN+rVV10 relaxation of a molecule in the DFT code, with the learned potential OrbMol-v2 choosing the steps, 2 runs (2 to 8 atoms): 12 to 18 s each on 16 vCPUs (AMD EPYC)."]}